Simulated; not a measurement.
{"formula": "K2Ag2GeS4", "space_group": "Fddd", "property": "band gap under pressure", "method": {"name": "r²SCAN, from cells of slightly less and more volume with the shape and atoms relaxed, at 0 K", "program": "dft", "known_error": "In our tests of r²SCAN on nine mostly stiff crystals without moments, the gap's dE/d ln V was on average 1.0 eV from the measured one and its dE/dP 7 meV per GPa, though a soft crystal's error per GPa can be many times that."}, "notes": ["The remaining notes are on the crystal's structure and ground state.", "The crystal's relaxation began in space group C2/c with 18 atoms in the primitive cell, and ended within 0.03 Å of the higher symmetry of space group Fddd.", "r²SCAN puts Cu's and Ag's filled d levels too high, so such a compound's gap is typically 0.6 to 1.1 eV too narrow, and can close."], "caution": "Some of these results are doubtful; see the notes after them.", "structure": {"origin_choice": 2, "cell": {"a": 6.378, "b": 13.378, "c": 21.075}, "sites": [["K", "16g", 0.125, 0.125, 0.3123], ["Ag", "16g", 0.125, 0.125, 0.5516], ["Ge", "8a", 0.125, 0.125, 0.125], ["S", "32h", 0.0668, 0.273, 0.4357]], "relaxed_in": "r²SCAN", "starting_structure": "a measured one from the Crystallography Open Database"}, "values": {"gap_slope_with_pressure_meV_per_GPa": 4.4, "gap_slope_with_log_volume_eV": -0.11, "least_direct_gap_slope_with_log_volume_eV": -0.11, "hydrostatic_bulk_modulus_GPa": 24.4}, "ground_state": {"method": "r²SCAN", "program": "dft", "energy_above_hull_meV_per_atom": 0, "band_gap_eV": 2.14, "magnetic_order": "none"}, "notes_on_the_results": {"notes": ["With 2% less and more volume (steps of 0.02 in ln V), and the shape and atoms relaxed, the pressure changes by +0.53 and −0.45 GPa, which is a bulk modulus of 24.4 GPa. Each 1% of volume changes a by 0.17%, b by 0.48% and c by 0.35%.", "The r²SCAN gap changes by +3 meV when squeezed and by −2 meV when stretched, so dE/d ln V is −0.11 eV and dE/dP is 4.4 meV per GPa.", "The gap stays direct, so the least direct gap has nearly the same slope.", "A slope of under 1 eV in the volume is within the method's error, so even its sign is unsure."]}, "run_times": {"this_property": ["r²SCAN relaxation in a fixed cell, 7 runs (18 atoms, 96 k-points): from 13 s (1 step) to 31 s (4 steps) on 16 vCPUs (AMD EPYC), summing to 2.6 min.", "r²SCAN single point with band energies, 3 runs (18 atoms, 24 k-points, bands at 27 k-points): 9 to 10 s each on 16 vCPUs (AMD EPYC), summing to 29 s.", "Together these used 49 vCPU-minutes."]}}